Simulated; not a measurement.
{"formula": "Cu2HgSiTeS3", "space_group": "Cm", "property": "effective masses", "method": {"name": "r²SCAN without spin–orbit coupling or phonons, as the bare bands' conductivity masses, averaged over each edge's carriers at 300 K", "program": "The DFT code and BoltzTraP2 26.3.1"}, "notes": ["A carrier's mass is the harmonic mean over directions.", "The distance to the next band is the least at one k-point, among the states within 0.1 eV of the edge.", "Coordinates of k are in the reciprocal axes of the conventional cell.", "The remaining notes are on the crystal's structure and ground state.", "The ground state's two gaps alone don't show whether spin–orbit coupling has inverted the bands.", "r²SCAN puts Cu's and Ag's filled d levels too high, so such a compound's gap is typically 0.6 to 1.1 eV too narrow, and can close."], "caution": "Some of these results are doubtful; see the notes after them.", "structure": {"cell": {"a": 8.026, "b": 7.975, "c": 6.559, "beta": 125.86}, "sites": [["Cu", "4b", 0, 0.2242, 0], ["Hg", "2a", 0.4974, 0, 0.4831], ["Si", "2a", 0.9566, 0, 0.454], ["Te", "2a", 0.341, 0, 0.7563], ["S", "2a", 0.8876, 0, 0.7272], ["S", "4b", 0.348, 0.2834, 0.2122]], "relaxed_in": "r²SCAN", "starting_structure": "a calculated one from the Open Quantum Materials Database"}, "values": {"electron_mass_mₑ": 0.2, "electron_masses_by_direction_mₑ": {"at 4° from a": 0.16, "along b": 0.21, "at 4° from the normal to the ab plane": 0.27}, "electron_density_of_states_mass_mₑ": 0.21, "effective_density_of_conduction_states_at_300_K_per_cm3": 2.4e+18, "conduction_bottom_at": "Γ", "distance_to_the_next_conduction_band_eV": 1.43, "hole_mass_mₑ": 0.83, "hole_masses_by_direction_mₑ": {"along b": 0.44, "at 11° from the normal to the bc plane": 0.89, "at 11° from c": 4.7}, "hole_density_of_states_mass_mₑ": 2.3, "effective_density_of_valence_states_at_300_K_per_cm3": 9e+19, "valence_top_at": "near k = (0.82, 0, −0.3)", "distance_to_the_next_valence_band_eV": 0.0}, "ground_state": {"method": "r²SCAN", "program": "dft", "energy_above_hull_meV_per_atom": 91, "magnetic_order": "none"}, "notes_on_the_results": {"notes": ["The gap of these bands, 0.52 eV, is well under HSE06's with spin–orbit coupling, 1.21, so a light band's mass is probably too light."], "on_the_method": {"known_error": "These bands' gap is far from HSE06's, which our tests don't cover, and a light band's mass can then be off by a factor of two or more."}}, "run_times": {"this_property": ["r²SCAN single point with band energies, 2 runs (8 atoms, 128 k-points): 13 s (bands at 1 k-point) and 27 s (bands at 88 k-points) on 4 vCPUs (AMD EPYC).", "r²SCAN single point with band energies, 4 runs (8 atoms, 128 k-points): from 13 s (bands at 320 k-points) to 19 s (bands at 295 k-points) on 16 vCPUs (AMD EPYC), summing to 67 s.", "BoltzTraP2, band interpolation and Boltzmann transport (8 atoms, 4 bands, 607 irreducible k-points): 6 s on 4 vCPUs (Intel Xeon).", "Together these used 21 vCPU-minutes."]}}